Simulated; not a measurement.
{"formula": "KAgSe", "space_group": "P4/nmm", "property": "band gap under pressure", "method": {"name": "r²SCAN+rVV10, from cells of slightly less and more volume with the shape and atoms relaxed, at 0 K", "program": "dft", "known_error": "In our tests of r²SCAN on nine mostly stiff crystals without moments, the gap's dE/d ln V was on average 1.0 eV from the measured one and its dE/dP 7 meV per GPa, though a soft crystal's error per GPa can be many times that."}, "notes": ["The remaining notes are on the crystal's structure and ground state.", "A real form can lie above another if it is made at high pressure or temperature. DFT can also misrank two forms, as r²SCAN puts rutile above anatase, and hcp Co above bcc.", "r²SCAN+rVV10 puts Cu's and Ag's filled d levels too high, so such a compound's gap is typically 0.6 to 1.1 eV too narrow, and can close."], "caution": "The crystal's structure or ground state is in some doubt; see the notes after the results.", "structure": {"origin_choice": 2, "cell": {"a": 4.463, "c": 7.643}, "sites": [["K", "2c", 0.25, 0.25, 0.34], ["Ag", "2a", 0.75, 0.25, 0], ["Se", "2c", 0.25, 0.25, 0.7808]], "relaxed_in": "r²SCAN+rVV10", "starting_structure": "a measured one from the Crystallography Open Database"}, "values": {"gap_slope_with_pressure_meV_per_GPa": 47.7, "gap_slope_with_log_volume_eV": -1.62, "least_direct_gap_slope_with_log_volume_eV": -1.62, "hydrostatic_bulk_modulus_GPa": 34.0}, "ground_state": {"method": "r²SCAN+rVV10", "program": "dft", "energy_above_hull_meV_per_atom": 8, "band_gap_eV": 0.91, "magnetic_order": "none"}, "notes_on_the_results": {"notes": ["With 2% less and more volume (steps of 0.02 in ln V), and the shape and atoms relaxed, the pressure changes by +0.72 and −0.64 GPa, which is a bulk modulus of 34.0 GPa. Each 1% of volume changes a by 0.35% and c by 0.31%.", "The r²SCAN+rVV10 gap changes by +33 meV when squeezed and by −32 meV when stretched, so dE/d ln V is −1.62 eV and dE/dP is 47.7 meV per GPa.", "The gap stays direct, so the least direct gap has nearly the same slope.", "The remaining notes are on the crystal's structure and ground state.", "The crystal lies 8 meV per atom above another structure of this formula, one built by analogy with a form of KCuSe, in space group P6_3/mmc."]}, "run_times": {"this_property": ["r²SCAN+rVV10 relaxation in a fixed cell, 4 runs (6 atoms, 294 k-points): from 14 s (1 step) to 22 s (4 steps) on 4 vCPUs (AMD EPYC), summing to 72 s.", "r²SCAN+rVV10 relaxation in a fixed cell (6 atoms, 294 k-points, 1 step): 6 s on 16 vCPUs (AMD EPYC).", "r²SCAN+rVV10 single point with band energies, 3 runs (6 atoms, 150 k-points, bands at 24 k-points): 8 to 9 s each on 4 vCPUs (AMD EPYC), summing to 26 s.", "Together these used 8.1 vCPU-minutes."]}}